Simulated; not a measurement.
{"formula": "Rb2(H3PO4)(SeO4)", "space_group": "Pc", "property": "band gap", "method": {"name": "HSE06, without phonons or spin–orbit coupling, but for the values that name the coupling", "program": "dft"}, "notes": ["Coordinates of k are in the reciprocal axes of the conventional cell."], "caution": "The crystal's structure or ground state is in some doubt; see the notes after the results.", "values": {"band_gap_eV": 6.42, "gap_type": "indirect", "valence_top_at": "zone-boundary point k = (0.5, 0, 0)", "conduction_bottom_at": "Γ", "least_direct_gap_eV": 6.49, "least_direct_gap_at": "Γ", "band_gap_with_spin_orbit_eV": 6.43}, "structure": {"cell": {"a": 7.478, "b": 7.7, "c": 9.683, "beta": 128.17}, "sites": [["Rb", "2a", 0, 0.0689, 0], ["Rb", "2a", 0.2165, 0.4373, 0.436], ["H", "2a", 0.5089, 0.3417, 0.8344], ["H", "2a", 0.6421, 0.2626, 0.2519], ["H", "2a", 0.7306, 0.2267, 0.6061], ["P", "2a", 0.762, 0.4449, 0.4727], ["Se", "2a", 0.469, 0.0626, 0.9695], ["O", "2a", 0.2641, 0.0791, 0.3829], ["O", "2a", 0.4327, 0.2181, 0.0687], ["O", "2a", 0.4662, 0.1527, 0.8125], ["O", "2a", 0.5202, 0.4756, 0.8333], ["O", "2a", 0.7202, 0.0285, 0.6138], ["O", "2a", 0.7846, 0.2935, 0.3761], ["O", "2a", 0.7589, 0.3571, 0.618], ["O", "2a", 0.9509, 0.4282, 0.0537]], "relaxed_in": "r²SCAN", "starting_structure": "a calculated one from the Materials Project"}, "ground_state": {"method": "r²SCAN", "program": "dft", "energy_above_hull_meV_per_atom": 0, "band_gap_eV": 5.13, "magnetic_order": "none"}, "notes_on_the_results": {"notes": ["The gap with spin–orbit coupling is HSE06's, plus the 0.01 eV that the coupling adds to the gap in r²SCAN on this structure.", "The remaining notes are on the crystal's structure and ground state.", "Learned potentials relaxed some other structures of this formula and put them higher, and DFT didn't calculate them, so one may still be lower."], "on_the_method": {"known_error": "In our tests on 19 crystals other than halides to which it gave over 6 eV, HSE06 missed the measured gap, mostly an edge of absorption, by 0.65 eV on average, and was usually too narrow."}}, "run_times": {"this_property": ["HSE06 single point with band energies (30 atoms, 12 k-points, bands at 6 k-points): 41 s on 16 vCPUs (AMD EPYC).", "r²SCAN+SOC single point with band energies (30 atoms, 3×3×3 k-mesh, with a search for the band edges over many further k-points): 3.0 min on 16 vCPUs (AMD EPYC).", "Together these used 58 vCPU-minutes.", "Of these, the runs added for a study of the band edges with spin–orbit coupling (methods run: r²SCAN+SOC) used 47 vCPU-minutes.", "A calculation may also rest on runs that weren't added for it."]}}